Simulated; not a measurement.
{"material": "amorphous Ti₂Y₂O₇ on Ge₇Sn", "family": "amorphous insulators on silicon, germanium and other cubic channels", "design": {"channel": "Ge7Sn", "host": "Y", "guest": "Ti", "share": 0.5, "nitrogen": 0}, "what": "one cell of amorphous Ti₂Y₂O₇", "formula": "Ti18Y18O63", "method": "Quenched from the melt with the learned potential PET-MAD, which also gave the vibrations, and relaxed with its cell in r²SCAN (our DFT code). The gap with vibrations is from one snapshot, so its difference from the gap at rest is noisy. A gap is at Γ. It passes over one filled level for every 20 anions, and up to as many empty ones that are spread over fewer than ten atoms. The optical permittivity is from r²SCAN in VASP.", "check_against_measurements": {"summary": "This method failed its check, against internal photoemission from one group on 12 channels and photoemission from seven groups on silicon. Between channels, a change in the insulator's conduction edge over the channel's valence edge was 0.68 eV off (root mean square), where 0.5 was allowed and predicting no change gives 0.70. A change of insulator was 0.69 eV off for electrons, against 0.64, and 0.87 for holes, against 0.92. Without silica, both were about twice as far off as predicting no change. Against internal photoemission, the conduction edges of insulators other than silica lay 0.5 eV too low on silicon, on average, and 0.5 eV too high on germanium. Barriers for holes were 0.7 eV too high on average, and Al₂O₃'s and HfO₂'s on silicon 0.9 to 2.3 eV too high. Nine of the alloy channels weren't compared, SiGe among them. The channel's gap, which the barrier for electrons subtracts, is unchecked, as are the density, the permittivity and the bonds.", "properties": {}}, "caveats": ["By our own rule, a cell is partly crystallised if its cations' strongest Bragg peak is over half a perfect crystal's. Glassy ones have 0.15 to 0.4 of it, and some lie between.", "The hybrid's gaps of these glasses can miss those of real films by about 2 eV either way. Silica's is 9.9 eV against a measured 8.9 (Afanas'ev and Stesmans, 2000)."], "quench_ps": 15.3, "partly_crystallised": false, "density_g_cm3": 4.371, "optical_permittivity_zz": 4.268, "gap_ev": {"r2scan": 3.44, "hse06": 4.641, "dielectric_dependent_pbe0": 5.26, "dielectric_dependent_pbe0_with_vibrations": 5.209}, "cations": {"Ti": {"anions_around": 5.278, "median_bond_angstrom": 1.895}, "Y": {"anions_around": 7.111, "median_bond_angstrom": 2.335}}, "largest_force_left_ev_angstrom": 0.031, "structure_from_learned_potential": {"lattice_angstrom": [[10.976, 0.0, 0.0], [0.0, 10.976, 0.0], [0.0, 0.0, 10.976]], "sites_fractional": [["Ti", 0.1779, 0.9984, 0.7227], ["O", 0.6169, 0.46, 0.2838], ["O", 0.1602, 0.6423, 0.8142], ["Y", 0.6715, 0.9518, 0.3523], ["Ti", 0.4864, 0.7653, 0.6837], ["Y", 0.8019, 0.1423, 0.1396], ["Y", 0.1574, 0.3066, 0.6333], ["Ti", 0.0546, 0.6561, 0.9749], ["O", 0.9486, 0.5666, 0.0682], ["O", 0.3391, 0.0343, 0.8116], ["O", 0.2173, 0.3671, 0.8353], ["Y", 0.543, 0.4341, 0.6633], ["O", 0.7881, 0.8221, 0.7616], ["O", 0.596, 0.646, 0.6836], ["O", 0.6566, 0.7642, 0.293], ["Y", 0.1089, 0.1037, 0.1589], ["Y", 0.4886, 0.708, 0.3626], ["O", 0.5102, 0.4663, 0.8495], ["Ti", 0.9628, 0.2429, 0.3834], ["Y", 0.1517, 0.8019, 0.2186], ["O", 0.9044, 0.6198, 0.5764], ["O", 0.1046, 0.5851, 0.2911], ["O", 0.3122, 0.0359, 0.5685], ["O", 0.983, 0.78, 0.347], ["Y", 0.4852, 0.1033, 0.6557], ["Ti", 0.3031, 0.5772, 0.5342], ["O", 0.4929, 0.2843, 0.1744], ["O", 0.3424, 0.5125, 0.6723], ["Y", 0.7319, 0.6478, 0.8463], ["Ti", 0.8453, 0.4264, 0.0495], ["Ti", 0.3241, 0.0068, 0.4064], ["O", 0.2359, 0.4077, 0.4709], ["O", 0.2213, 0.7105, 0.0435], ["O", 0.363, 0.2569, 0.7024], ["Ti", 0.1403, 0.4265, 0.3334], ["Ti", 0.7584, 0.4327, 0.3417], ["O", 0.9593, 0.3471, 0.9371], ["Ti", 0.656, 0.9314, 0.0538], ["O", 0.1337, 0.1532, 0.7564], ["O", 0.4393, 0.5293, 0.4471], ["Ti", 0.98, 0.6284, 0.4182], ["O", 0.9851, 0.418, 0.4319], ["O", 0.1735, 0.9518, 0.3514], ["O", 0.8603, 0.2785, 0.6241], ["O", 0.7824, 0.2498, 0.3879], ["Y", 0.3108, 0.8767, 0.9512], ["Y", 0.4303, 0.1076, 0.1281], ["O", 0.3462, 0.1456, 0.3214], ["O", 0.9447, 0.0965, 0.2945], ["O", 0.0289, 0.4574, 0.6915], ["O", 0.5693, 0.9124, 0.6805], ["O", 0.7192, 0.5306, 0.026], ["Y", 0.9173, 0.9257, 0.9072], ["O", 0.8504, 0.0459, 0.738], ["O", 0.7737, 0.4634, 0.7607], ["Y", 0.5589, 0.3902, 0.0258], ["Ti", 0.7002, 0.2361, 0.5427], ["O", 0.4912, 0.9329, 0.0249], ["O", 0.2075, 0.217, 0.0187], ["O", 0.0866, 0.9108, 0.6205], ["O", 0.6619, 0.0748, 0.5356], ["O", 0.3223, 0.6964, 0.2597], ["O", 0.4046, 0.7433, 0.8249], ["O", 0.0012, 0.7941, 0.0629], ["O", 0.2837, 0.4313, 0.2389], ["O", 0.2478, 0.9674, 0.1198], ["Y", 0.9989, 0.9625, 0.4592], ["O", 0.6397, 0.242, 0.7143], ["Ti", 0.0473, 0.6217, 0.6956], ["Ti", 0.1232, 0.3512, 0.9673], ["O", 0.7378, 0.2904, 0.0013], ["Ti", 0.2898, 0.5727, 0.148], ["O", 0.1338, 0.6351, 0.5401], ["Ti", 0.3126, 0.204, 0.8537], ["O", 0.4643, 0.9172, 0.3784], ["O", 0.1706, 0.4996, 0.0262], ["O", 0.3859, 0.7346, 0.5489], ["Y", 0.4384, 0.3445, 0.3471], ["O", 0.6157, 0.0606, 0.1877], ["O", 0.7924, 0.9277, 0.1817], ["Y", 0.3328, 0.554, 0.8721], ["O", 0.4222, 0.5481, 0.0641], ["O", 0.9436, 0.669, 0.8416], ["O", 0.7186, 0.4367, 0.5182], ["O", 0.8497, 0.3582, 0.2014], ["O", 0.734, 0.0388, 0.9589], ["O", 0.1272, 0.9181, 0.8606], ["O", 0.5358, 0.2753, 0.5107], ["Ti", 0.7516, 0.9387, 0.6566], ["O", 0.087, 0.2831, 0.2629], ["O", 0.4451, 0.2171, 0.9443], ["Ti", 0.857, 0.4482, 0.6235], ["O", 0.8122, 0.9017, 0.5054], ["O", 0.9624, 0.0861, 0.0309], ["Y", 0.8222, 0.7267, 0.1761], ["O", 0.8421, 0.583, 0.3288], ["O", 0.7272, 0.7855, 0.0011], ["Y", 0.8087, 0.2235, 0.8228], ["O", 0.0508, 0.1725, 0.4994]]}, "structure_after_r2scan": {"lattice_angstrom": [[10.903, -0.139, -0.113], [-0.139, 11.04, -0.017], [-0.113, -0.017, 10.954]], "sites_fractional": [["Ti", 0.1723, 0.9986, 0.728], ["O", 0.6153, 0.4575, 0.2806], ["O", 0.1627, 0.6448, 0.8175], ["Y", 0.6735, 0.9556, 0.3504], ["Ti", 0.4871, 0.7647, 0.6872], ["Y", 0.8052, 0.1449, 0.1387], ["Y", 0.1622, 0.3073, 0.6356], ["Ti", 0.0528, 0.6558, 0.9735], ["O", 0.955, 0.5645, 0.0711], ["O", 0.3359, 0.0298, 0.8081], ["O", 0.223, 0.3636, 0.8373], ["Y", 0.5419, 0.4325, 0.6614], ["O", 0.7925, 0.822, 0.7623], ["O", 0.5945, 0.6464, 0.6821], ["O", 0.6558, 0.7671, 0.2942], ["Y", 0.1181, 0.104, 0.1715], ["Y", 0.4884, 0.7116, 0.3682], ["O", 0.515, 0.4701, 0.8503], ["Ti", 0.9598, 0.2421, 0.389], ["Y", 0.152, 0.7998, 0.2182], ["O", 0.9056, 0.6171, 0.5761], ["O", 0.1015, 0.5873, 0.2941], ["O", 0.314, 0.0457, 0.558], ["O", 0.9828, 0.7804, 0.3476], ["Y", 0.485, 0.1017, 0.6561], ["Ti", 0.3042, 0.5748, 0.5346], ["O", 0.4887, 0.2847, 0.1713], ["O", 0.3401, 0.5083, 0.6732], ["Y", 0.731, 0.6458, 0.8454], ["Ti", 0.8478, 0.4265, 0.0488], ["Ti", 0.3246, 0.0109, 0.3997], ["O", 0.2344, 0.4076, 0.4711], ["O", 0.2202, 0.7091, 0.0458], ["O", 0.365, 0.2567, 0.7031], ["Ti", 0.1355, 0.4289, 0.3348], ["Ti", 0.7581, 0.4314, 0.3402], ["O", 0.9613, 0.3443, 0.9386], ["Ti", 0.656, 0.9318, 0.0522], ["O", 0.1333, 0.1537, 0.7599], ["O", 0.4427, 0.5297, 0.4515], ["Ti", 0.98, 0.6297, 0.4175], ["O", 0.9816, 0.4175, 0.4322], ["O", 0.1692, 0.9572, 0.344], ["O", 0.8576, 0.2782, 0.6223], ["O", 0.7784, 0.2491, 0.3854], ["Y", 0.3082, 0.873, 0.9501], ["Y", 0.432, 0.1058, 0.1244], ["O", 0.3375, 0.1475, 0.3096], ["O", 0.9417, 0.0967, 0.2996], ["O", 0.0321, 0.4559, 0.6911], ["O", 0.5708, 0.9126, 0.6826], ["O", 0.7236, 0.5325, 0.0278], ["Y", 0.9149, 0.9291, 0.9164], ["O", 0.85, 0.048, 0.7423], ["O", 0.7728, 0.4623, 0.7587], ["Y", 0.5614, 0.3932, 0.0282], ["Ti", 0.6954, 0.236, 0.5396], ["O", 0.4898, 0.9322, 0.023], ["O", 0.2125, 0.2154, 0.0229], ["O", 0.0929, 0.9077, 0.6161], ["O", 0.6591, 0.0746, 0.5347], ["O", 0.3229, 0.6969, 0.2615], ["O", 0.4076, 0.7416, 0.8282], ["O", 0.9992, 0.7928, 0.0617], ["O", 0.2794, 0.4352, 0.2407], ["O", 0.25, 0.9649, 0.1172], ["Y", 0.9996, 0.9633, 0.4578], ["O", 0.6367, 0.2433, 0.7113], ["Ti", 0.0504, 0.62, 0.6952], ["Ti", 0.1273, 0.3458, 0.968], ["O", 0.7367, 0.2917, 0.9984], ["Ti", 0.2909, 0.5734, 0.1471], ["O", 0.1359, 0.6336, 0.5416], ["Ti", 0.3136, 0.2024, 0.8531], ["O", 0.464, 0.9216, 0.3749], ["O", 0.1741, 0.4954, 0.024], ["O", 0.3853, 0.7343, 0.5513], ["Y", 0.4352, 0.3459, 0.3427], ["O", 0.6192, 0.0628, 0.1851], ["O", 0.7917, 0.9272, 0.179], ["Y", 0.3355, 0.5524, 0.8727], ["O", 0.4244, 0.5485, 0.0665], ["O", 0.9425, 0.6598, 0.8389], ["O", 0.7179, 0.4354, 0.5155], ["O", 0.8477, 0.3604, 0.2003], ["O", 0.7353, 0.0405, 0.9593], ["O", 0.1199, 0.9176, 0.8616], ["O", 0.5302, 0.273, 0.507], ["Ti", 0.7532, 0.938, 0.6588], ["O", 0.0816, 0.2841, 0.2659], ["O", 0.4498, 0.2125, 0.9418], ["Ti", 0.8574, 0.4478, 0.6233], ["O", 0.8121, 0.906, 0.5061], ["O", 0.9681, 0.0858, 0.0405], ["Y", 0.8173, 0.727, 0.1754], ["O", 0.8401, 0.583, 0.3265], ["O", 0.7256, 0.7869, 0.9985], ["Y", 0.8069, 0.2264, 0.8209], ["O", 0.0518, 0.1741, 0.5042]]}, "run_times": ["r²SCAN and HSE06 on the channel's crystal in our DFT code (8 atoms): 55 s on 16 vCPUs (Intel Xeon).", "melt, quench and vibrations of the glass with PET-MAD, 6 runs (99 atoms): 2,020 to 2,360 s each on 4 vCPUs (AMD EPYC).", "r²SCAN relaxation of the glass in our DFT code, 6 runs (99 atoms): 101 to 805 s each on 16 vCPUs (AMD EPYC, Intel Xeon).", "levels of the glass in our DFT code, once with HSE06 and twice with dielectric-dependent PBE0, 6 runs (99 atoms): 215 to 1,195 s each on 16 vCPUs (AMD EPYC, Intel Xeon).", "melt and quench of the insulator on the channel with PET-MAD, 10 runs (236 atoms): 1,114 to 2,217 s each on 16 vCPUs (AMD EPYC).", "r²SCAN relaxation of the stack in our DFT code, 10 runs (236 atoms): 266 to 1,112 s each on 16 vCPUs (AMD EPYC, Intel Xeon)."]}